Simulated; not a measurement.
{"formula": "Cu2MoS4", "space_group": "P-42m", "property": "point defect", "of": {"defect": "interstitial Cu"}, "method": {"name": "HSE06 supercell at one k-point, with the atoms held where r²SCAN+rVV10 left them after a search in PBEsol, and corrected for its size", "program": "VASP 6.6.1, with our DFT code for the band gap and the permittivities, and pydefect 0.10.1 for the correction"}, "notes": ["Charges from +3 to −3 were calculated, in a supercell of 56 atoms whose images lie 10.7 Å apart. There, at one mean-value k-point, away from Γ, VASP relaxed 14 defect structures with PBEsol, and then, with r²SCAN+rVV10, the best at each charge that the defect held. A relaxation stops, often at its first step in the second functional, once it is predicted to gain under 4 meV more in the first or 8 meV in the second, and that gain is counted. One that runs out of steps may have up to 50 meV left. The size correction (after Kumagai and Oba) uses a static permittivity of 5.0 to 7.7 by axis.", "Where Cu has a partly filled d or f shell, its levels are less sure, since its structures and spins come from semilocal functionals, and a hybrid too can misplace such a shell.", "Each charge's spin was chosen at a k-point that splits degenerate levels, and in PBEsol unless another came close there, so a higher one may be the true one. Only its likeliest places were calculated, so a lower one may have been missed. Only the nearest neighbours are listed, so longer bonds may be left out.", "The remaining notes are on the crystal's structure and ground state.", "r²SCAN+rVV10 puts Cu's and Ag's filled d levels too high, so such a compound's gap is typically 0.6 to 1.1 eV too narrow, and can close."], "structure": {"cell": {"a": 5.36, "c": 5.166}, "sites": [["Cu", "2e", 0.5, 0, 0], ["Mo", "1a", 0, 0, 0], ["S", "4n", 0.2404, 0.2404, 0.2494]], "relaxed_in": "r²SCAN+rVV10", "starting_structure": "a calculated one from the Alexandria database"}, "values": {"host_band_gap_eV": 1.83, "stable_charges": [1, 0], "transition_levels": [{"charges": "+1/0", "above_valence_band_eV": 0.66, "below_conduction_band_eV": 1.17}]}, "ground_state": {"method": "r²SCAN+rVV10", "program": "our DFT code", "energy_above_hull_meV_per_atom": 75, "magnetic_order": "none"}, "notes_on_the_results": {"notes": ["VASP then ran HSE06 on three of the defect's structures and on the perfect cell, with the atoms held. Those are the states that were stable in r²SCAN or might become so, with any other spin that lay lowest in PBEsol but that neither of the two could hold, and the hybrid hasn't tested any other charge. The valence-band top is the perfect cell's highest level, moved by r²SCAN's step from its k-point to the true top, and the gap of 1.8 eV is HSE06's by our DFT code.", "As the Fermi level rises through the gap, the defect's charge goes from +1 to 0. (+1/0) lies 0.66 eV above the valence-band top and 1.17 eV below the conduction-band bottom. No negative state was found to be stable in the gap (though the crossing (0/−1) lies only 0.06 eV inside the conduction band).", "Counting from the valence-band top, the study from r²SCAN+rVV10's energies, in the same gap, has (+1/0) at 0.64 eV.", "At a charge of +1, it has 3 S at 2.29 Å and 2 Cu at 2.61 Å. At a charge of 0, with one unpaired electron and 88% of the atoms' spin on two Mo, it has 4 S at 2.27 Å.", "The remaining notes are on the crystal's structure and ground state.", "Another structure of this formula, one built by analogy with a form of Cu₂WS₄, in space group I-42m, lies 7 meV per atom below the crystal."], "on_the_method": {"known_error": "This sort of defect wasn't checked systematically, but donors' levels deeper than 0.1 eV were 0.3 eV from measured ones on average, and anion vacancies' 0.5 eV."}}, "run_times": {"this_property": ["Our DFT code, r²SCAN single point, 2 runs (7 atoms): 6 s (54 k-points) and 12 s (250 k-points) on 4 vCPUs (AMD EPYC).", "Our DFT code, r²SCAN single point with band energies, 2 runs (7 atoms, 54 k-points): 8 s (bands at 62 k-points) and 10 s (bands at 24 k-points) on 4 vCPUs (AMD EPYC).", "Our DFT code, HSE06 single point with band energies (7 atoms, 108 k-points, bands at 7 k-points): 61 s on 16 vCPUs (AMD EPYC).", "Our DFT code, r²SCAN single point with band energies (7 atoms, 128 k-points, bands at 4 k-points): 7 s on 4 vCPUs (Intel Xeon).", "Our DFT code, r²SCAN DFPT Γ-point phonons, permittivity and Born charges with their ground state (7 atoms, 96 k-points, further k-points of its own for the field's response): 15 s on 16 vCPUs (AMD EPYC).", "pydefect, finite-size charge corrections, 16 runs: 2 s each on 4 vCPUs (AMD EPYC), summing to 32 s.", "Its runs, timed or not, include those on the perfect crystal, and the semilocal search for the defect's structures."]}}